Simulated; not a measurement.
{"formula": "Sr2SnSe5", "space_group": "P2_12_12", "property": "relaxed structure and ground state", "method": {"name": "r²SCAN", "program": "ABINIT 10.8.3", "in_general": "The crystal is relaxed with density functional theory in ABINIT, a plane-wave PAW code, using r²SCAN, a meta-GGA functional, with spin. DFT starts from a learned potential's guess (PET-MAD or PET-OMat) where that lies near the starting structure, and from the starting structure too where the guess goes far. A few collinear magnetic orders are tried wherever a moment survives, and the relaxation keeps the starting symmetry unless such an order lowers it. All this is at 0 K, for perfectly ordered crystals, without zero-point energy, spin–orbit coupling, a Hubbard U or long-range dispersion forces. ABINIT's PAW files are the JTH set, which was made with PBE."}, "structure": {"cell": {"a": 12.166, "b": 16.719, "c": 8.691}, "sites": [["Sr", "4c", 0.1147, 0.179, 0.2556], ["Sr", "4c", 0.1182, 0.1801, 0.7581], ["Sr", "4c", 0.2453, 0.4313, 0.2428], ["Sr", "4c", 0.2482, 0.4296, 0.7411], ["Sn", "4c", 0.0527, 0.604, 0.5096], ["Sn", "4c", 0.0912, 0.6731, 0.9852], ["Se", "2a", 0, 0, 0.3492], ["Se", "2a", 0, 0, 0.8414], ["Se", "2b", 0, 0.5, 0.2837], ["Se", "2b", 0, 0.5, 0.7271], ["Se", "4c", 0.0576, 0.8909, 0.5109], ["Se", "4c", 0.0613, 0.8924, 0.0096], ["Se", "4c", 0.119, 0.326, 0.9957], ["Se", "4c", 0.1301, 0.3193, 0.4948], ["Se", "4c", 0.1267, 0.7353, 0.719], ["Se", "4c", 0.1329, 0.7507, 0.2282], ["Se", "4c", 0.2424, 0.0735, 0.5134], ["Se", "4c", 0.2458, 0.5707, 0.9878]], "relaxed_in": "r²SCAN", "starting_structure": "a measured one from the Crystallography Open Database", "before_relaxation": {"space_group": "P2_12_12", "cell": {"a": 12.057, "b": 16.583, "c": 8.639}, "sites": [["Sr", "4c", 0.1148, 0.1787, 0.2545], ["Sr", "4c", 0.1172, 0.1793, 0.7584], ["Sr", "4c", 0.2457, 0.4294, 0.2415], ["Sr", "4c", 0.247, 0.4291, 0.7404], ["Sn", "4c", 0.053, 0.6034, 0.5], ["Sn", "4c", 0.0927, 0.674, 0.9855], ["Se", "2a", 0, 0, 0.3489], ["Se", "2a", 0, 0, 0.8433], ["Se", "2b", 0, 0.5, 0.273], ["Se", "2b", 0, 0.5, 0.7204], ["Se", "4c", 0.0579, 0.8914, 0.5117], ["Se", "4c", 0.061, 0.8933, 0.0115], ["Se", "4c", 0.1179, 0.3254, 0.9945], ["Se", "4c", 0.1279, 0.3186, 0.495], ["Se", "4c", 0.1309, 0.7389, 0.723], ["Se", "4c", 0.1333, 0.7482, 0.2344], ["Se", "4c", 0.2424, 0.0731, 0.5132], ["Se", "4c", 0.2454, 0.5698, 0.9876]]}}, "values": {"volume_Å3_per_atom": 27.62, "density_g_per_cm3": 5.18, "formation_energy_eV_per_atom": -1.374, "band_gap_eV": 1.33, "least_direct_gap_eV": 1.37, "magnetic_order": "none"}, "measured": ["Measured at an unlisted temperature: a = 12.057 Å, b = 16.583 Å and c = 8.639 Å (Assoud et al., Chemistry of Materials, 2004; COD 4000404). The relaxed volume is 2.3% larger. In the measured cell, the relaxed fractional coordinates put every atom within 0.10 Å of its measured place."], "notes_on_the_results": {"notes": ["Relaxed Sr₂SnSe₅: space group P2_12_12, 64 atoms in the primitive cell, 27.62 Å³ per atom, 5.18 g/cm³", "Neighbours: Sr1, Sr2 and Sr3 have 9 Se at 3.14 to 3.64 Å. Sr4 has 9 Se at 3.17 to 3.37 Å. Sn1 has 5 Se at 2.55 to 2.99 Å. Sn2 has 4 Se at 2.53 to 2.57 Å [SnSe₄, with angles of 99 to 138°]. Se1 and Se2 have 2 Se at 2.41 to 2.43 Å (106 to 109° apart) and 4 Sr at 3.37 to 3.41 Å. Se3 and Se4 have 2 Sn at 2.65 to 2.70 Å (87 to 89° apart) and 2 Sr at 3.22 to 3.24 Å. Se5 and Se6 have 1 Se at 2.41 to 2.43 Å and 4 Sr at 3.23 to 3.32 Å. Se7, Se8, Se11 and Se12 have 1 Sn at 2.54 to 2.57 Å and 4 Sr at 3.14 to 3.34 Å. Se9 has 2 Sn at 2.57 and 2.99 Å (102° apart) and 3 Sr (1 at 3.29, 1 at 3.32 and 1 at 3.64 Å). Se10 has 1 Sn at 2.53 Å and 3 Sr (1 at 3.24, 1 at 3.25 and 1 at 3.33 Å). The shortest Sn–Sn distance is 3.71 Å.", "Formation energy: −1.374 eV per atom, from fcc Sr (space group Fm-3m, ferromagnetic in r²SCAN, unlike the real metal; the moments lower it by about 8 meV per atom), grey Sn (space group Fd-3m) and trigonal Se (space group P3_121).", "Magnetism: no moments survive from a start with parallel spins.", "Band gap (r²SCAN): 1.33 eV, indirect, from the zone-boundary point k = (0, 0, 0.5) to Γ. The least direct gap is 1.37 eV, at Γ. Here k is in the reciprocal axes of the conventional cell."]}, "run_times": {"this_calculation": ["The learned potential PET-MAD, first guess at the structure, which DFT may not use (64 atoms): 13 s on 4 vCPUs (AMD EPYC).", "ABINIT, r²SCAN single point (64 atoms, 4 k-points, spin-polarised, light settings): 19 min on 32 vCPUs (AMD EPYC).", "ABINIT, r²SCAN single point (64 atoms, 12 k-points): 41 min on 16 vCPUs (AMD EPYC).", "The learned potential PET-OMat, finite-difference Hessian to precondition DFT's relaxation (64 atoms): 15 s on 4 vCPUs (Intel Xeon).", "ABINIT, r²SCAN relaxation (64 atoms, 4 k-points, 4 steps): 1.9 h on 16 vCPUs (AMD EPYC).", "ABINIT, r²SCAN single point with band energies (64 atoms, 8 k-points, bands at 48 k-points): 54 min on 32 vCPUs (Intel Xeon).", "Together these used 80 vCPU-hours."]}}